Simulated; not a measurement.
{"formula": "Sr4Pb3SnTe8", "space_group": "R-3m", "property": "electric field gradients and quadrupole couplings", "method": {"name": "r²SCAN+rVV10", "program": "dft", "known_error": "In our tests on 74 crystals, 83 quadrupole couplings of various elements lay typically 10% from the measured ones, and within 25% four times in five, though small ones can be far off."}, "notes": ["The gradients are for atoms at rest. Vzz is the tensor's principal value of largest size. A coupling is the size of eQVzz/h, for the isotope's tabulated quadrupole moment Q (Stone, IAEA, INDC(NDS)-0833, 2021). A site's number counts its element's sites in the structure's order.", "Spin–orbit coupling is left out, which can move the gradients at and beside Pb, Sn and Te. In our tests it moved some heavy elements' by next to nothing, and Bi's in Bi₂Se₃ by over half.", "We haven't compared a gradient at Pb with measurement, so the known error doesn't cover it.", "The remaining notes are on the crystal's structure and ground state.", "Without spin–orbit coupling, the gap in r²SCAN+rVV10 of a compound of Pb, Bi or Po can be far wider than the real one, as it is in PbTe and Bi₂Te₃.", "With spin–orbit coupling a gap in r²SCAN+rVV10 is usually too narrow, so it needn't be nearer the real one than the gap without."], "structure": {"cell": {"a": 9.286, "c": 22.883}, "sites": [["Sr", "3a", 0, 0, 0], ["Sr", "9e", 0.5, 0, 0], ["Pb", "9d", 0.5, 0, 0.5], ["Sn", "3b", 0, 0, 0.5], ["Te", "6c", 0, 0, 0.2483], ["Te", "18h", 0.1651, 0.8349, 0.581]], "relaxed_in": "r²SCAN+rVV10", "starting_structure": "a calculated one from the Alexandria database"}, "values": {"sites": {"Sr1": {"Vzz_1e21_V_per_m2": -0.24, "asymmetry": 0.0, "Vzz_axis": "along c", "isotope": "87Sr", "quadrupole_coupling_size_MHz": 1.75, "highest_NQR_line_MHz": 0.291}, "Sr2": {"Vzz_1e21_V_per_m2": -0.4, "asymmetry": 0.44, "Vzz_axis": "at 49° to its shortest bond (to Te)", "isotope": "87Sr", "quadrupole_coupling_size_MHz": 2.94, "highest_NQR_line_MHz": 0.481}, "Pb": {"Vzz_1e21_V_per_m2": 2.25, "asymmetry": 0.12}, "Sn": {"Vzz_1e21_V_per_m2": 1.04, "asymmetry": 0.0}, "Te1": {"Vzz_1e21_V_per_m2": 0.81, "asymmetry": 0.0}, "Te2": {"Vzz_1e21_V_per_m2": 2.77, "asymmetry": 0.28}}}, "ground_state": {"method": "r²SCAN+rVV10", "program": "dft", "energy_above_hull_meV_per_atom": 36, "magnetic_order": "none"}, "run_times": {"this_property": ["r²SCAN+rVV10 single point with electric field gradients (16 atoms, 4×4×4 k-mesh): 53 s on 4 vCPUs (Intel Xeon)."]}}